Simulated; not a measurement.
{"formula": "Cd5SeS4", "space_group": "R3m", "property": "point defect", "of": {"defect": "Se on S's site", "site": ["S", "3a", 0, 0, 0.2461]}, "method": {"name": "r²SCAN+rVV10 supercell at one k-point, searched from several starting structures in PBEsol, corrected for its size, and set against HSE06's band edges", "program": "VASP 6.6.1, with our DFT code for the band edges and the permittivity, and pydefect 0.10.1 for the correction", "known_error": "This sort of defect wasn't checked systematically, but donors' levels deeper than 0.1 eV were 0.4 eV from measured ones on average, and anion vacancies' 0.6 eV; formation energies were 0.5 eV off for Schottky and Frenkel pairs, nearly all in halides, and a like calculation of neutral oxygen vacancies was 0.8 eV off."}, "notes": ["An electron that might trap itself beside it wasn't sought. Only the nearest neighbours are listed, so longer bonds may be left out.", "The remaining notes are on the crystal's structure and ground state.", "The gap in r²SCAN+rVV10 is typically 20 to 30% too narrow, by our tests."], "caution": "Some of these results are doubtful; see the notes after them.", "structure": {"cell": {"a": 4.171, "c": 51.133}, "sites": [["Cd", "3a", 0, 0, 0], ["Cd", "3a", 0, 0, 0.1965], ["Cd", "3a", 0, 0, 0.3987], ["Cd", "3a", 0, 0, 0.5955], ["Cd", "3a", 0, 0, 0.7976], ["Se", "3a", 0, 0, 0.6471], ["S", "3a", 0, 0, 0.0494], ["S", "3a", 0, 0, 0.2461], ["S", "3a", 0, 0, 0.4483], ["S", "3a", 0, 0, 0.8472]], "relaxed_in": "r²SCAN+rVV10", "starting_structure": "a calculated one from the Alexandria database"}, "values": {"host_band_gap_eV": 1.71, "stable_charges": [0], "transition_levels": [], "formation_energy_with_fermi_level_at_valence_band_top_eV": {"0": 0.03}, "formation_energy_with_fermi_level_in_mid_gap_eV": 0.03, "growth_for_these_energies": {"favours_the_defect": "most", "chemical_potentials_from_elements_at_0_K_eV": {"Se": -1.45, "S": -1.57}, "in_equilibrium_with": ["the phases into which the crystal would decompose, in its place", "solid CdSe from the Materials Project"]}}, "ground_state": {"method": "r²SCAN+rVV10", "program": "our DFT code", "energy_above_hull_meV_per_atom": 7, "magnetic_order": "none"}, "notes_on_the_results": {"notes": ["Charges from +2 to −2 were calculated, in a supercell of 70 atoms whose images lie 11.0 Å apart. There, at one k-point, VASP relaxed 17 defect structures with PBEsol, and then, with r²SCAN+rVV10, the best at each charge that the defect held. A relaxation stops, often at its first step in the second functional, once it is predicted to gain under 4 meV more in the first or 8 meV in the second, and that gain is counted. One that runs out of steps may have up to 50 meV left. The size correction (after Kumagai and Oba) uses a static permittivity of 9.1 to 9.2 by axis. Of three sites it is on the one that is lowest at a charge of 0, by 0.00 and 0.00 eV in PBEsol. Its other charges were started only there, and on another site its levels may differ. Of the four sites that S has, only three were calculated.", "Aligned by the mean electrostatic potential, HSE06's valence-band top lies 0.30 eV below r²SCAN+rVV10's, and its conduction-band bottom 0.26 eV above r²SCAN+rVV10's, whose gap is 1.15 eV with the supercell's settings. Unless it is said below, a deep level stays put while those edges move, so its depth changes by that edge's shift.", "The defect is neutral at every Fermi level, with no level in the gap.", "At a charge of 0, it has 4 Cd at 2.63 Å, where S had 4 Cd at 2.54 Å.", "These energies put the crystal 7 meV per atom above its competing phases, which is within the functional's error, so the chemical potentials are those at which those phases coexist.", "With the Fermi level at the valence-band top, the formation energy is 1.08 eV at a charge of +2. By these runs that charge is never stable, and in a larger cell the defect may not keep it."]}, "run_times": {"this_property": ["Our DFT code, r²SCAN single point, 2 runs (10 atoms): 5 s (49 k-points) and 12 s (196 k-points) on 4 vCPUs (Intel Xeon).", "Our DFT code, r²SCAN single point with band energies, 3 runs (10 atoms): from 11 s (100 k-points, bands at 4 k-points) to 26 s (49 k-points, bands at 3 k-points) on 4 vCPUs (Intel Xeon), summing to 53 s.", "Our DFT code, HSE06 single point (10 atoms, 100 k-points): 60 s on 16 vCPUs (Intel Xeon).", "Our DFT code, r²SCAN DFPT Γ-point phonons, permittivity and Born charges with their ground state (10 atoms, 121 k-points, 864-point k-mesh for the field's response in a reduced basis): 24 min on 16 vCPUs (Intel Xeon).", "pydefect, finite-size charge corrections, 14 runs: 2 to 3 s each on 4 vCPUs (Intel Xeon), summing to 29 s.", "Its runs, timed or not, include those on the perfect crystal, and any on an element, but not those behind its hull of competing phases."]}}